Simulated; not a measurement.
{"formula": "Ca2MnCrN4", "space_group": "Pmmn", "property": "phonon spectrum", "method": {"name": "harmonic phonons by finite displacements in r²SCAN", "program": "Our DFT code for the forces and phonopy 4.13 for the interpolation, with our own scripts for the force constants and sums", "known_error": "In our tests of r²SCAN, 11 of 136 crystals with a measured structure had an imaginary mode, and in 7 crystals whose lowest mode was at 20i to 73i cm⁻¹, VASP's lay within 9 cm⁻¹ of it."}, "notes": ["The force constants are from frozen waves at 8 distinct wavevectors, on a superlattice that is at least 11 Å across. The softest waves were calculated again with more k-points.", "The electrons are smeared by 0.15 eV, which weakens any anomaly that comes from the Fermi surface.", "The zone's boundary is listed only where a wave doubles the cell.", "The k-points can move a metal's low modes far: in our tests a denser mesh raised one by half in one metal, and made a large imaginary one real in another.", "The dispersion's lines are in the reciprocal axes of the conventional cell, and run from Γ up to the wave that doubles the primitive cell. A point with * is interpolated, which is least sure for the lowest branches, and can make a real mode imaginary.", "A negative frequency is an imaginary one.", "Wavevectors q are in the reciprocal axes of the conventional cell.", "The remaining notes are on the crystal's structure and ground state.", "r²SCAN can give a metal moments that are too large, or that the real one lacks, and can choose the wrong order."], "caution": "Some of these results are doubtful; see the notes after them.", "values": {"has_imaginary_modes": true, "most_imaginary_frequency_cm-1": -48, "most_imaginary_at": "q = (0, 0, 1/2)", "highest_frequency_cm-1": 861, "optical_frequencies_at_gamma_cm-1": [12, 87, 117, 128, 145, 173, 174, 179, 183, 187, 214, 218, 227, 232, 236, 241, 252, 256, 268, 269, 271, 272, 277, 311, 311, 366, 368, 391, 413, 425, 443, 445, 447, 449, 479, 485, 500, 701, 709, 741, 752, 761, 767, 822, 850], "frequencies_at_zone_boundary_cm-1": {"q = (0, 0, 1/2)": [-48, 6, 65, 106, 108, 126, 147, 158, 158, 163, 164, 169, 182, 190, 210, 211, 221, 224, 232, 248, 251, 256, 279, 284, 288, 297, 300, 318, 355, 380, 385, 402, 432, 436, 439, 452, 456, 491, 499, 504, 708, 710, 738, 739, 776, 790, 828, 859], "q = (0, 1/2, 0)": [63, 63, 79, 79, 118, 118, 128, 128, 171, 171, 187, 187, 215, 215, 226, 226, 232, 232, 242, 242, 248, 248, 270, 270, 285, 285, 316, 316, 363, 363, 391, 391, 438, 438, 455, 455, 481, 481, 496, 496, 726, 726, 757, 757, 773, 773, 843, 843], "q = (0, 1/2, 1/2)": [69, 69, 106, 106, 122, 122, 164, 164, 166, 166, 180, 180, 187, 187, 208, 208, 227, 227, 234, 234, 263, 263, 274, 274, 290, 290, 293, 293, 362, 362, 391, 391, 435, 435, 458, 458, 486, 486, 504, 504, 726, 726, 734, 734, 790, 790, 849, 849], "q = (1/2, 0, 0)": [96, 96, 111, 111, 127, 127, 161, 161, 182, 182, 186, 186, 196, 196, 203, 203, 230, 230, 240, 240, 268, 268, 277, 277, 310, 310, 316, 316, 378, 378, 405, 405, 429, 429, 448, 448, 458, 458, 465, 465, 728, 728, 754, 754, 795, 795, 847, 847], "q = (1/2, 0, 1/2)": [104, 104, 115, 115, 122, 122, 161, 161, 170, 170, 187, 187, 195, 195, 217, 217, 232, 232, 244, 244, 248, 248, 286, 286, 298, 298, 316, 316, 362, 362, 399, 399, 428, 428, 438, 438, 472, 472, 487, 487, 724, 724, 765, 765, 794, 794, 847, 847], "q = (1/2, 1/2, 0)": [119, 119, 123, 123, 133, 133, 150, 150, 171, 171, 176, 176, 213, 213, 236, 236, 244, 244, 255, 255, 255, 255, 258, 258, 306, 306, 307, 307, 363, 363, 408, 408, 437, 437, 454, 454, 459, 459, 481, 481, 741, 741, 746, 746, 819, 819, 841, 841], "q = (1/2, 1/2, 1/2)": [132, 132, 140, 140, 142, 142, 160, 160, 164, 164, 178, 178, 200, 200, 205, 205, 232, 232, 249, 249, 269, 269, 286, 286, 288, 288, 302, 302, 356, 356, 402, 402, 426, 426, 442, 442, 481, 481, 492, 492, 750, 750, 757, 757, 806, 806, 840, 840]}, "dispersion_cm-1": {"(ζ, 0, 0)": {"ζ = 0": [0, 0, 0, 12, 87, 117, 128, 145, 173, 174, 179, 183, 187, 214, 218, 227, 232, 236, 241, 252, 256, 268, 269, 271, 272, 277, 311, 311, 366, 368, 391, 413, 425, 443, 445, 447, 449, 479, 485, 500, 701, 709, 741, 752, 761, 767, 822, 850], "ζ = 1/4*": [48, 63, 81, 112, 116, 121, 143, 148, 170, 171, 182, 189, 193, 210, 213, 217, 235, 236, 238, 244, 258, 270, 271, 279, 280, 292, 313, 318, 367, 384, 388, 413, 428, 435, 446, 447, 447, 473, 473, 487, 709, 734, 745, 761, 768, 775, 828, 857], "ζ = 1/2": [96, 96, 111, 111, 127, 127, 161, 161, 182, 182, 186, 186, 196, 196, 203, 203, 230, 230, 240, 240, 268, 268, 277, 277, 310, 310, 316, 316, 378, 378, 405, 405, 429, 429, 448, 448, 458, 458, 465, 465, 728, 728, 754, 754, 795, 795, 847, 847]}, "(0, ζ, 0)": {"ζ = 0": [0, 0, 0, 12, 87, 117, 128, 145, 173, 174, 179, 183, 187, 214, 218, 227, 232, 236, 241, 252, 256, 268, 269, 271, 272, 277, 311, 311, 366, 368, 391, 413, 425, 443, 445, 447, 449, 479, 485, 500, 701, 709, 741, 752, 761, 767, 822, 850], "ζ = 1/6*": [-17, 25, 43, 64, 84, 119, 128, 150, 164, 168, 178, 186, 208, 218, 219, 223, 223, 241, 245, 249, 253, 257, 263, 272, 280, 284, 312, 313, 366, 369, 382, 410, 427, 445, 446, 451, 459, 479, 486, 499, 711, 714, 739, 747, 767, 773, 826, 850], "ζ = 1/4*": [13, 35, 63, 81, 93, 121, 128, 135, 160, 177, 179, 195, 213, 217, 219, 220, 230, 233, 240, 250, 250, 258, 260, 273, 282, 286, 313, 314, 364, 374, 375, 406, 430, 445, 447, 455, 467, 480, 488, 497, 714, 728, 737, 747, 766, 780, 830, 849], "ζ = 1/2": [63, 63, 79, 79, 118, 118, 128, 128, 171, 171, 187, 187, 215, 215, 226, 226, 232, 232, 242, 242, 248, 248, 270, 270, 285, 285, 316, 316, 363, 363, 391, 391, 438, 438, 455, 455, 481, 481, 496, 496, 726, 726, 757, 757, 773, 773, 843, 843]}, "(0, 0, ζ)": {"ζ = 0": [0, 0, 0, 12, 87, 117, 128, 145, 173, 174, 179, 183, 187, 214, 218, 227, 232, 236, 241, 252, 256, 268, 269, 271, 272, 277, 311, 311, 366, 368, 391, 413, 425, 443, 445, 447, 449, 479, 485, 500, 701, 709, 741, 752, 761, 767, 822, 850], "ζ = 1/4*": [-35, 6, 79, 81, 108, 111, 129, 137, 158, 167, 173, 186, 195, 198, 211, 216, 217, 223, 231, 250, 264, 272, 272, 282, 288, 290, 293, 317, 361, 372, 387, 409, 427, 441, 443, 450, 450, 488, 492, 500, 704, 709, 739, 746, 767, 779, 825, 855], "ζ = 1/2": [-48, 6, 65, 106, 108, 126, 147, 158, 158, 163, 164, 169, 182, 190, 210, 211, 221, 224, 232, 248, 251, 256, 279, 284, 288, 297, 300, 318, 355, 380, 385, 402, 432, 436, 439, 452, 456, 491, 499, 504, 708, 710, 738, 739, 776, 790, 828, 859]}}, "density_of_states": {"bin_width_cm-1": 50, "percent_of_modes": [1, 3, 11, 13, 14, 13, 4, 6, 8, 10, 0, 0, 0, 0, 6, 6, 3, 1], "percent_imaginary": 0.1}, "mean_frequency_cm-1": null, "zero_point_energy_meV_per_atom": null, "vibrational_entropy_J_per_K_mol_atoms": null, "isochoric_heat_capacity_J_per_K_mol_atoms": null}, "structure": {"origin_choice": 2, "cell": {"a": 5.526, "b": 6.746, "c": 5.696}, "sites": [["Ca", "4e", 0.25, 0.497, 0.2302], ["Mn", "2a", 0.25, 0.25, 0.7675], ["Cr", "2b", 0.25, 0.75, 0.7974], ["N", "4e", 0.25, 0.5273, 0.6423], ["N", "4f", -0.0051, 0.25, 1.0107]], "relaxed_in": "r²SCAN", "starting_structure": "a calculated one from the Alexandria database"}, "ground_state": {"method": "r²SCAN", "program": "our DFT code", "energy_above_hull_meV_per_atom": 81, "magnetic_order": "antiferromagnetic"}, "notes_on_the_results": {"notes": ["There are imaginary modes at 1 of the 8 wavevectors that were calculated. The lowest calculated mode is 48i cm⁻¹ at q = (0, 0, 1/2). It has 30% of its kinetic energy on Ca, 25% on N, 25% on Mn and 21% on Cr, and moves the atoms mostly along b. So in r²SCAN the crystal would distort at 0 K, but that functional can invent such a mode in a magnetic metal. In our test it gave a stable ferromagnet (hcp Co) a mode of about 250i cm⁻¹ in two codes, where PBEsol has a real one at 266 cm⁻¹.", "The sums over the modes don't count as values, since they need every mode to be real. With every imaginary mode taken as a real one of the same size, the sums over the zone give a mean frequency of 356 cm⁻¹, a zero-point energy of 66.3 meV per atom, and at 298 K an entropy of 19.8 and a heat capacity of 19.2 J/(K·mol of atoms). The lowest gap in the spectrum runs from 319 to 354 cm⁻¹.", "It's calculated as a metal, without LO–TO splitting, so if the real crystal has a gap, the top of each band of modes may be too low.", "The forces are those of its calculated antiferromagnetic order at 0 K.", "The remaining notes are on the crystal's structure and ground state.", "The ground state's bands, in r²SCAN, touch or overlap only slightly, and that functional can close a real gap."]}, "run_times": {"this_property": ["Our DFT code, r²SCAN single point, 76 runs (spin-polarised): from 25 s (16 atoms, 256 k-points) to 10 min (32 atoms, 384 k-points) on 16 vCPUs, summing to 3.4 h.", "phonopy, phonon spectrum and thermal properties from given force constants (16 atoms): 2 s on 4 vCPUs (AMD EPYC).", "phonopy, phonon density of states from given force constants (16 atoms): 1 s on 4 vCPUs (AMD EPYC).", "phonopy, phonon dispersion from given force constants (16 atoms): 2 s on 4 vCPUs (AMD EPYC).", "Together these used 54 vCPU-hours."]}}